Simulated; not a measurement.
{"formula": "Ca4SiN", "space_group": "Cmcm", "property": "magnetic ground state among collinear orders", "method": {"name": "r²SCAN+rVV10", "program": "dft", "known_error": "On insulators without a U in our tests, it told rightly whether a magnet has a net moment or is an antiferromagnet in 124 of 135, missed measured ordered moments by 0.4 μB on average, and gave an order to 9 of 22 that really have none. Its competing phases and elements may have used any of our builds. Put on one zero, their energies agreed within 0.13 meV per atom in nine of ten, but about one magnetic run in fifty ended in another state."}, "notes": ["The moments are spins alone, and a site's is that within a sphere whose radius is about 0.4 of its atom's shortest bond.", "A label such as Ca2 counts that element's sites, in the structure's order."], "caution": "Some of these results are doubtful; see the notes after them.", "structure": {"cell": {"a": 4.759, "b": 18.548, "c": 6.766}, "sites": [["Ca", "4a", 0, 0, 0], ["Ca", "4c", 0, 0.4161, 0.25], ["Ca", "8f", 0, 0.1735, 0.0069], ["Si", "4c", 0, 0.5967, 0.25], ["N", "4c", 0, 0.9063, 0.25]], "relaxed_in": "r²SCAN+rVV10", "starting_structure": "a calculated one from the Alexandria database"}, "values": {"magnetic_order": "antiferromagnetic", "kind_of_order_is_decided_in_this_method": true, "net_moment_μB_per_formula_unit": 0.0, "site_moments_μB": {"Ca2": [0.01, -0.01], "Ca3": [0.03, -0.03], "Si": [0.09, -0.09], "N": [0.02, -0.02]}, "list_of_orders": [{"order": "the ground state's order (spins opposed in none of the Si–Si pairs at 4.76 Å and all at 4.93 Å)", "energy_meV_per_magnetic_atom": -8.2}, {"order": "parallel spins", "energy_meV_per_magnetic_atom": 0}, {"order": "spins opposed in none of the Si–Si pairs at 4.76 Å, half at 4.93 Å and half of the Ca3–Si pairs at 5.82 Å", "energy_meV_per_magnetic_atom": 4.9}, {"order": "spins opposed in half of the Ca2–Ca3 pairs at 3.38 Å and all of the Ca2–Ca2 pairs at 4.76 Å", "energy_meV_per_magnetic_atom": 14.0}]}, "ground_state": {"method": "r²SCAN+rVV10", "program": "dft", "energy_above_hull_meV_per_atom": 46}, "notes_on_the_results": {"notes": ["By their coarse meshes of k-points, the list's energies can be several meV off.", "Spins are parallel out to 4.76 Å, and opposed in all of the Si–Si pairs at 4.93 Å and in none at 6.77 Å. Each spin is spread over several atoms or lies between them. The spin density's absolute value adds up to 0.94 μB per formula unit, and the moments within atomic spheres, without their signs, to 0.18. The state that counts as parallel spins has a net moment of 0.99 μB per formula unit.", "This is the lowest state found from 19 collinear starts. The list's distances and energies, per Si, are from rougher runs with fewer k-points, on the structure relaxed from parallel spins. With the full k-points, and relaxed only where that promised a gain, this state lies 9.7 meV per Si below parallel spins. Relaxing this order promised next to no gain, so its structure is the one to which the parallel start relaxed. Most of the moment lies outside the spheres of the atoms that count as magnetic, so these energies aren't couplings between those atoms' spins. The list leaves out the starts that lost their opposed spins, or that were compared only on other k-points, and some higher states. In the list, the state at 0 is a metal. On the structure relaxed from parallel spins, this order lies 9.7 meV per Si below them with the full k-points, and 9.5 below them with a finer mesh.", "In a separate calculation of its elastic constants at 0 K, a strain lowered the structure's energy, so it came out mechanically unstable. These values are for it undistorted. That separate calculation had parallel spins, on the nearly identical structure to which they relax."]}}